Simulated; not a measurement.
{"formula": "Co3Ga", "space_group": "Fm-3m", "property": "Raman spectrum", "method": {"name": "harmonic modes at Γ, from force constants by displacements in r²SCAN", "program": "The DFT code, with our own scripts for the modes and their symmetries", "known_error": "In our tests on 8 metals, half of 23 measured Raman lines were met within 2.1%, but three were 13 to 15% off."}, "notes": ["The lines' areas aren't calculated.", "Scattering by magnons is left out.", "The k-points can move a metal's low modes far: in our tests a denser mesh raised one by half in one metal, and made a large imaginary one real in another.", "The remaining notes are on the crystal's structure and ground state.", "r²SCAN puts the magnetic metals Cr, Fe and Co too low in energy beside many of their compounds, so one that has been made can seem unstable, most of all where that element is among its competing phases.", "r²SCAN can give a metal moments that are too large, or that the real one lacks, and can choose the wrong order."], "caution": "Some of these results are doubtful; see the notes after them.", "structure": {"cell": {"a": 5.674}, "sites": [["Co", "4a", 0, 0, 0], ["Co", "8c", 0.25, 0.25, 0.25], ["Ga", "4b", 0.5, 0.5, 0.5]], "relaxed_in": "r²SCAN", "starting_structure": "a calculated one from the Alexandria database"}, "values": {"lines_allowed_by_symmetry": 1, "strongest_line_cm-1": 225, "strongest_line_percent_of_area": null, "strongest_line_efficiency_1e-9_per_cm_per_sr": null, "total_efficiency_1e-9_per_cm_per_sr": null, "lines": [{"frequency_cm-1": 225, "symmetry": "T2g", "kinetic_energy_and_motion": "Co 100%"}], "optical_modes_by_where_symmetry_allows_them": {"Raman": "T2g", "infrared": "2T1u"}}, "ground_state": {"method": "r²SCAN", "program": "dft", "energy_above_hull_meV_per_atom": 11, "magnetic_order": "ferromagnetic"}, "notes_on_the_results": {"notes": ["In r²SCAN the crystal has no gap, so any laser would be in resonance.", "Its harmonic spectrum, by frozen waves, has a mode of 291i cm⁻¹ at L. Harmonic force constants are symmetric, but those from this crystal's frozen waves depart from that by up to 6.7 eV/Å², where under 0.01 is usual. So the waves' forces are unsound, perhaps because the electrons didn't keep one state as the atoms moved, and they don't show whether the crystal would distort. The same may have spoilt the numbers here. r²SCAN can invent an imaginary mode in a magnetic metal: in our test it gave a stable ferromagnet (hcp Co) a large one, in two programs. But 11% of the modes in its spectrum are imaginary, against 1% in that test.", "The remaining notes are on the crystal's structure and ground state.", "Learned potentials relaxed some other structures of this formula and put them higher, and DFT didn't calculate them, so one may still be lower."]}, "run_times": {"this_property": ["r²SCAN finite-difference Γ-point phonons with their ground state (4 atoms, 16×16×16 k-mesh, spin-polarised): 1.7 min on 16 vCPUs (AMD EPYC)."]}}